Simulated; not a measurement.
{"formula": "CrWO4", "space_group": "Cmmm", "property": "surface energy and band edges", "of": {"face": "(1 1 1)", "termination": "2 O, with CrW at 0.78 Å beneath it as cut"}, "method": {"name": "r²SCAN+U (U = 1 eV on Cr and 3 eV on W) on a slab, with HSE06 for the band edges that are marked so", "program": "dft", "known_error": "Magnets with a gap are untested, and on ten faces of other crystals ionisation energies were on average 0.8 eV too low in r²SCAN and 0.4 eV off in HSE06, and up to 1.7 and 1.1 too low. No slab in those tests had a U."}, "notes": ["Those differ slightly, which adds to the error of any difference between the runs, and can by itself fail a check.", "The slab was started in the crystal's magnetic order, and no other was tried at the face.", "The moments are sizes, for each element's outermost atoms, however deep those lie. Each is within a sphere whose radius is about 0.4 of its atom's shortest bond, so a change in that bond at the face changes the value by that alone.", "The cut breaks 8.0 Cr–O (2.01 Å) and 8.0 W–O (2.00 Å) bonds per nm², for the two new faces together.", "In the slab's middle, the orbitals that have a U started from the crystal's own filling. Near its faces they went on from a thinner slab's, which had started from that too. The free atoms were slightly shaken. The outer ions' other fillings weren't searched, and one may lie lower.", "The slab is bare and stoichiometric. A learned potential (PET-OMat) chose its cut and starting positions, from which r²SCAN+U relaxed it, with its middle held. A reconstruction may have been missed.", "The values leave out spin–orbit coupling.", "The remaining notes are on the crystal's structure and ground state.", "The gap in r²SCAN+U may be too narrow, but a U on Mo or W can also open a gap in a crystal that is really a metal.", "The magnetic orders were compared without spin–orbit coupling, which is strong on W, and can change which is lowest.", "r²SCAN+U can choose the wrong magnetic order, or give one to a crystal that really has none."], "caution": "Some of these results are doubtful; see the notes after them.", "structure": {"cell": {"a": 6.367, "b": 6.48, "c": 3.109}, "sites": [["Cr", "2a", 0, 0, 0], ["W", "2c", 0.5, 0, 0.5], ["O", "4h", 0.1997, 0, 0.5], ["O", "4i", 0, 0.305, 0]], "relaxed_in": "r²SCAN+U (U = 1 eV on Cr and 3 eV on W)", "starting_structure": "a calculated one from the Materials Project", "slab": {"atoms": 36, "thickness_A": 15.4, "surface_cell": {"a": 4.54, "b": 5.5, "gamma": 89.2}}}, "values": {"surface_energy_J_per_m2": 1.55, "ionisation_energy_eV": 5.45, "electron_affinity_eV": 4.66, "ionisation_energy_hse06_eV": 5.24, "electron_affinity_hse06_eV": 4.64, "gap_at_face_eV": 0.78, "tensile_surface_stress_averaged_over_directions_N_per_m": 1.0, "outer_atoms_move_out_from_slab_middle_A": {"O": -0.05}, "moment_within_spheres_of_topmost_atoms_μB": {"Cr": 2.42, "W": 0.38}, "their_moment_within_spheres_in_the_crystal_μB": {"Cr": 2.47, "W": 0.49}}, "ground_state": {"method": "r²SCAN+U", "program": "dft", "energy_above_hull_meV_per_atom": 0, "magnetic_order": "ferromagnetic"}, "notes_on_the_results": {"notes": ["In HSE06 the crystal and the slab may have their open shells in different states, so its band edges are less sure.", "The remaining notes are on the crystal's structure and ground state.", "The gap depends on the magnetic order: on the k-points of the final runs in r²SCAN+U, an order with opposed spins at +12.1 meV per Cr or W atom has a gap about 0.5 eV wider than the given order's.", "A U works against bonds between atoms of Mo or W, and favours moments in their place: in our tests with r²SCAN, it removed the pairs of MoO₂'s measured structure, and took the real La₂Mo₂O₇ from 9 to 67 meV per atom above the hull. Here such atoms have moments and lie near enough to bond, so those moments, the structure and any gap may be false, and the crystal may seem more stable than it is."]}, "run_times": {"this_property": ["The learned potential PET-OMat, first guess at the structure, which DFT may not use (6 atoms): 13 s on 4 vCPUs (AMD EPYC).", "The learned potential PET-OMat, screening and relaxations of candidate slabs, 3 runs (at most 96 atoms): from 32 s (1 face) to 5.3 min (13 faces) on 16 vCPUs, summing to 6.5 min.", "r²SCAN+U relaxation in a fixed cell, 9 runs (spin-polarised): from 23 s (6 atoms, 550 k-points, 6 steps) to 2.2 min (24 atoms, 72 k-points, cell with vacuum, 6 steps) on 16 vCPUs (AMD EPYC), summing to 11 min.", "r²SCAN+U single point, 3 runs (6 atoms, spin-polarised): from 21 s (550 k-points) to 35 s (588 k-points) on 4 vCPUs (AMD EPYC), summing to 78 s.", "r²SCAN+U single point, 7 runs (spin-polarised): from 18 s (24 atoms, 12 k-points, cell with vacuum) to 2.6 min (24 atoms, 162 k-points, cell with vacuum) on 16 vCPUs (AMD EPYC), summing to 8.2 min.", "r²SCAN+U single point with band energies (36 atoms, 42 k-points, bands at 38 k-points, spin-polarised, cell with vacuum): 2.4 min on 16 vCPUs (AMD EPYC).", "r²SCAN+U single point with band energies, 2 runs (6 atoms, bands at 1 k-point, spin-polarised): 8 s (128 k-points) and 14 s (432 k-points) on 4 vCPUs (AMD EPYC).", "HSE06 single point (6 atoms, 128 k-points, spin-polarised): 14 s on 16 vCPUs (AMD EPYC).", "PBEsol+U single point, 2 runs (6 atoms, 54 k-points, spin-polarised): 5 to 6 s each on 4 vCPUs (AMD EPYC).", "PBEsol+U search for the lowest filling of the orbitals (6 atoms, 54 k-points, spin-polarised, light settings): 10 s on 4 vCPUs (AMD EPYC).", "HSE06 single point, 2 runs (spin-polarised): 29 s (6 atoms, 128 k-points) and 16 min (24 atoms, 12 k-points, cell with vacuum) on 16 vCPUs (AMD EPYC).", "HSE06 single point with band energies (6 atoms, 128 k-points, bands at 3 k-points, spin-polarised): 15 s on 16 vCPUs (AMD EPYC).", "Together these used 12 vCPU-hours.", "These runs were for 3 cuts of its faces together."]}}